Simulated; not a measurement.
{"formula": "Ca2NiFeN2", "space_group": "Pmmm", "property": "altermagnetism and spin splitting", "method": {"name": "r²SCAN", "program": "dft", "known_error": "Its classing of a given order agreed with a second analysis for all 137 antiferromagnets in our tests, so it is as sure as the calculated order and structure."}, "notes": ["In the calculated order, spins are opposed in half of the Fe–Fe pairs at 3.53 Å and in all at 3.64 Å. The real crystal's pattern can be another.", "The remaining notes are on the crystal's structure and ground state.", "r²SCAN can give a metal moments that are too large, or that the real one lacks, and can choose the wrong order."], "caution": "The crystal's structure or ground state is in some doubt; see the notes after the results.", "values": {"is_altermagnet": false, "largest_spin_moment_within_a_sphere_μB": 2.27}, "structure": {"cell": {"a": 3.534, "b": 3.644, "c": 7.039}, "sites": [["Ca", "2q", 0, 0, 0.2468], ["Ni", "1f", 0.5, 0.5, 0], ["Fe", "1h", 0.5, 0.5, 0.5], ["N", "1d", 0.5, 0, 0.5], ["N", "1e", 0, 0.5, 0]], "relaxed_in": "r²SCAN", "starting_structure": "a calculated one from the Open Quantum Materials Database"}, "ground_state": {"method": "r²SCAN", "program": "dft", "energy_above_hull_meV_per_atom": 29, "magnetic_order": "antiferromagnetic"}, "notes_on_the_results": {"notes": ["It isn't an altermagnet, since a translation takes one spin's atoms to the other's, which makes the two spins' bands the same at every k-point. None of the orders that were searched is one.", "The remaining notes are on the crystal's structure and ground state.", "The ground state's bands, in r²SCAN, touch or overlap only slightly, and that functional can close a real gap."]}}